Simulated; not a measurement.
{"formula": "Pd6SnBi", "space_group": "P4/mmm", "property": "orbital make-up of the electronic states", "method": {"name": "r²SCAN, with Löwdin's projections of the states", "program": "our DFT code", "known_error": "In our tests on 61 crystals, our DFT code and VASP agreed within 0.05 eV on a centre and 1 point on a share nine times in ten, but another choice of orbitals often changes a share by 10 to 60% of itself, and typically moves a centre by 0.1 eV, or by 0.3 for an early metal's d and 0.7 for a metal's p."}, "notes": ["Our DFT code projects the states on free atoms' orbitals, made orthogonal by Löwdin's method, and our own script averages over energy, so counts and shares are approximate.", "A shell's centre is the mean energy of the middle 80% of its filled states, over all its element's atoms, and its marks are the means around their 10% and 90% points. Its count includes its share of the bonds, so a formally empty shell has one too.", "Energies are from the Fermi level, and states are counted down to −12 eV, or −17 for Sn 5s, Sn 5p, Bi 6s and Bi 6p. A shell may have gaps between its marks, so its centre is a mean and needn't be a level. Weight in a distant band can pull a mark far out, and the centre too.", "Densities of states are of both spins, and are converged to about 5%, except beside narrow peaks and in dips. Those at the Fermi level are averaged over about 0.1 eV, so beside a steep edge they take in its tail.", "The rest of the states lies in shells that aren't named, such as most elements' outer s, or in no orbital, as between the atoms. Most metals' empty p shells aren't projected on, so their neighbours' counts and shares take in part of that weight.", "These states are calculated without spin–orbit coupling, which would split Bi 6p and Sn 5p."], "values": {"filled_shells": {"Pd 4d": {"electrons_per_atom": 9.3, "centre_eV": -3.07, "lower_mark_eV": -4.9, "upper_mark_eV": -1.4}, "Sn 5s": {"electrons_per_atom": 1.4, "centre_eV": -8.01, "lower_mark_eV": -9.8, "upper_mark_eV": -1.3}, "Sn 5p": {"electrons_per_atom": 2.4, "centre_eV": -4.65, "lower_mark_eV": -6.2, "upper_mark_eV": -1.9}, "Bi 6s": {"electrons_per_atom": 1.7, "centre_eV": -11.52, "lower_mark_eV": -12.8, "upper_mark_eV": -2.8}, "Bi 6p": {"electrons_per_atom": 2.9, "centre_eV": -4.76, "lower_mark_eV": -6.3, "upper_mark_eV": -1.4}}, "states_at_the_fermi_level_per_eV_per_atom": 0.38, "mean_states_per_eV_per_atom_in_ranges_from_the_fermi_level": {"−1.5 to 0 eV": 0.59, "−0.3 to 0 eV": 0.27, "0 to 0.3 eV": 0.69, "0 to 1.5 eV": 0.45}, "shares_at_the_fermi_level_percent": {"Pd 4d": 53, "Bi 6p": 22, "Sn 5p": 12, "Bi 6s": 1, "Sn 5s": 1, "the rest": 12}, "states_at_the_fermi_level_per_eV_per_atom_of_its_element": {"Pd 4d": 0.27, "Sn 5s": 0.026, "Sn 5p": 0.35, "Bi 6s": 0.041, "Bi 6p": 0.66}}, "structure": {"cell": {"a": 4.058, "c": 8.083}, "sites": [["Pd", "1a", 0, 0, 0], ["Pd", "1b", 0, 0, 0.5], ["Pd", "4i", 0, 0.5, 0.241], ["Sn", "1c", 0.5, 0.5, 0], ["Bi", "1d", 0.5, 0.5, 0.5]], "relaxed_in": "r²SCAN", "starting_structure": "a calculated one, made by putting other elements into a structure from the Materials Project or the Crystallography Open Database and relaxing it with the learned potential PET-OMat"}, "ground_state": {"method": "r²SCAN", "program": "our DFT code", "energy_above_hull_meV_per_atom": 10, "magnetic_order": "none"}, "notes_on_the_results": {"notes": ["Within 1.5 eV of the Fermi level the density of states, per eV and atom and averaged over about 0.1 eV, is highest (1.17) at the lower end of that range. Within 1.5 eV of the Fermi level it is lowest (0.12) at −0.45 eV."]}, "run_times": {"this_property": ["Our DFT code, r²SCAN single point with density of states (8 atoms, 405 k-points, 2,048-point k-mesh for the density of states): 46 s on 4 vCPUs (AMD EPYC)."]}}